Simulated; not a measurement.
{"formula": "SnS2", "space_group": "P6_3mc", "property": "quasiparticle band gap", "method": {"name": "G₀W₀ from r²SCAN, without phonons or spin–orbit coupling, but for the values that name the coupling", "program": "dft", "known_error": "In our tests on 16 semiconductors with heavy atoms, none an oxide, G₀W₀ from r²SCAN missed the measured band gap by 0.2 eV on average without spin–orbit coupling, and by 0.13 with it."}, "notes": ["For the gap with spin–orbit coupling, each band edge is moved as the coupling moves it in r²SCAN.", "The DFT code gives the quasiparticle levels, and our own scripts extrapolate them in plane waves and k-points and interpolate them onto a denser mesh of k-points.", "Coordinates of k are in the reciprocal axes of the conventional cell."], "structure": {"cell": {"a": 3.661, "c": 11.943}, "sites": [["Sn", "2b", "1/3", "2/3", 0], ["S", "2a", 0, 0, 0.1227], ["S", "2b", "1/3", "2/3", 0.3774]], "relaxed_in": "r²SCAN+rVV10", "starting_structure": "a calculated one from the Materials Project"}, "values": {"band_gap_eV": 2.39, "gap_type": "indirect", "valence_top_at": "near k = (0.11, 0.11, 0)", "conduction_bottom_at": "M", "least_direct_gap_eV": 2.63, "least_direct_gap_at": "M", "numerical_error_eV": 0.06, "quasiparticle_weight_at_valence_top": 0.75, "quasiparticle_weight_at_conduction_bottom": 0.79, "gap_between_the_same_states_in_r²SCAN_eV": 1.59, "gap_between_the_same_states_with_bare_exchange_eV": 7.7, "band_gap_with_spin_orbit_eV": 2.39, "least_direct_gap_with_spin_orbit_eV": 2.63}, "measured": ["Measured: band gap 2.22 eV (4-layer polytype, optical absorption).", "Measured on SnS2 (CdI2 type (C6), P-3m1): smallest direct gap 2.88 eV (direct transition, optical absorption).", "Measured on SnS2 (CdI2 type, P-3m1): smallest direct gap 2.88 eV (single crystal, forbidden direct transitions, optical absorption)."], "ground_state": {"method": "r²SCAN+rVV10", "program": "dft", "energy_above_hull_meV_per_atom": 0, "band_gap_eV": 1.56, "band_gap_with_spin_orbit_eV": 1.56, "magnetic_order": "none"}, "notes_on_the_results": {"notes": ["G₀W₀ starts from r²SCAN without rVV10, whose gap on this structure is 1.59 eV.", "On 72 k-points, with the screening and the empty bands cut off at 100 eV, G₀W₀'s gap is an unconverged 2.29 eV. Extrapolating the mesh, from 32 and 72 points, changes that by +0.03 eV. Extrapolating the basis, by runs with harder PAW files and cutoffs of up to 260 eV on a coarser mesh, and by a remainder that is fitted to higher cutoffs in small cells, changes it by +0.07 eV. An edge lies between the mesh's points, where the correction is interpolated. The numerical error is about ±0.06 eV, mostly from the basis.", "Spin–orbit coupling changes r²SCAN's gap by under 0.02 eV."]}, "run_times": {"this_property": ["G₀W₀@r²SCAN quasiparticle energies with their ground state, 6 runs (6 atoms): from 20 s (16 k-points, 341 bands, 100 eV screening cutoff) to 2.9 min (16 k-points, 1,354 bands, 260 eV screening cutoff) on 4 vCPUs (Intel Xeon), summing to 6.1 min.", "r²SCAN+rVV10 single point with band energies, 2 runs (6 atoms, 98 k-points): 7 s (bands at 2 k-points) and 12 s (bands at 14 k-points) on 4 vCPUs.", "r²SCAN single point, 2 runs (6 atoms): 9 s (98 k-points) and 13 s (400 k-points) on 4 vCPUs (Intel Xeon).", "r²SCAN single point with band energies, 4 runs (6 atoms, 98 k-points): from 5 s (bands at 2 k-points) to 19 s (bands at 64 k-points) on 4 vCPUs, summing to 43 s.", "r²SCAN+SOC single point with band energies (6 atoms, 98 k-points, with a search for the band edges over many further k-points): 8 s on 16 vCPUs (AMD EPYC).", "Together these used 32 vCPU-minutes."]}}